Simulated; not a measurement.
{"formula": "ZnSiAsP", "space_group": "Cc", "property": "refractive index and optical absorption", "method": {"name": "r²SCAN by independent particles, moved to HSE06's gap, without excitons, local fields, phonons or spin–orbit coupling", "program": "dft", "known_error": "In our tests on 54 crystals with direct gaps over 1.2 eV, it missed the refractive index measured below the gap by 3% on average, while Abbe numbers were about a quarter too high, and absorption near the edge was often only half the measured."}, "notes": ["The onsets share the error of HSE06's gap. In our tests on 150 semiconductors to which it gave 1 to 4 eV, HSE06 missed the measured gap by 0.3 eV on average, and was up to about 1 eV too narrow in ionic ones.", "The remaining notes are on the crystal's structure and ground state.", "The gap in r²SCAN is typically 20 to 30% too narrow, by our tests."], "caution": "Some of these results are doubtful; see the notes after them.", "values": {"refractive_index_at_long_wavelengths": 3.12, "electronic_permittivity": 9.7, "refractive_index_at_589_nm": 3.48, "refractive_index_at_589_nm_by_polarisation": {"at 17° from a": 3.46, "along b": 3.47, "at 19° from c": 3.51}, "birefringence_at_long_wavelengths": 0.013, "birefringence_at_589_nm": 0.042, "abbe_number": null, "onset_of_direct_absorption_at_1_per_μm_eV": 2.78, "onset_above_band_gap_eV": 0.97, "onset_of_direct_absorption_at_10_per_μm_eV": 3.06, "direct_absorption_at_589_nm_per_μm": 0.012, "efficiency_of_an_ideal_solar_cell_0.5_μm_thick_by_direct_absorption_percent": 5.1}, "structure": {"cell": {"a": 7.771, "b": 7.766, "c": 6.576, "beta": 125.75}, "sites": [["Zn", "4a", 0, 0.1338, 0], ["Si", "4a", 0.0137, 0.3803, 0.4998], ["As", "4a", 0.1403, 0.1307, 0.7499], ["P", "4a", 0.1256, 0.3842, 0.2502]], "relaxed_in": "r²SCAN", "starting_structure": "a calculated one from the Open Quantum Materials Database"}, "ground_state": {"method": "r²SCAN", "program": "dft", "energy_above_hull_meV_per_atom": 4, "magnetic_order": "none"}, "notes_on_the_results": {"notes": ["Every transition is moved up by 0.38 eV, which makes the least direct gap 1.81 eV, as in HSE06. That is also its band gap.", "The transition across r²SCAN's least direct gap, at Γ, is forbidden or nearly so: its Kane energy 2|p|²/m is under 0.01 eV. The first transition at that point whose mean Kane energy is 1 eV or more lies 0.95 eV higher.", "Direct absorption that is under 1 per μm, but can still matter in a thick piece, begins at the least direct gap of 1.81 eV.", "The polarisations' onsets lie close together: their spread, from where one reaches 1 per μm to where all do, is 0.02 eV.", "Up to 9 eV, the mean ε₂, smoothed, has a peak of 19 at 4.6 eV.", "Light of 589 nm lies above the direct gap, so the index there is the real part of a complex one, which we haven't tested and which can change fast with the wavelength. The mean index rises by 0.3749 from 656 to 486 nm, for an Abbe number of 6.6, which doesn't count, since the crystal absorbs at or near those wavelengths.", "Sunlight (AM1.5G) offers 19.5 mA/cm² above the band gap of 1.81 eV, of which a film 500 nm thick on a mirror, with no reflection at its front, absorbs 3.8. With only the radiative loss of a perfect absorber with that gap, a film's efficiency would be 5.1%."]}, "run_times": {"this_property": ["HSE06 single point with band energies (8 atoms, 100 k-points, bands at 3 k-points): 32 s on 16 vCPUs (AMD EPYC).", "r²SCAN single point with independent-particle optics, 2 runs (8 atoms, 5×5×5 k-mesh): 17 s (1 k-point for the optics, 12 empty bands) and 5.0 min (32 empty bands) on 4 vCPUs (Intel Xeon).", "Together these used 30 vCPU-minutes."]}}